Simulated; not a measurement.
{"formula": "SrCaCuO3", "space_group": "C2/m", "property": "altermagnetism and spin splitting", "method": {"name": "r²SCAN+U (U = 3 eV on Cu)", "program": "dft", "known_error": "Its classing of a given order agreed with a second analysis for all 137 antiferromagnets in our tests, so it is as sure as the calculated order and structure."}, "notes": ["The remaining notes are on the crystal's structure and ground state.", "In our tests on ten oxides and oxychlorides of divalent Cu, the gap in r²SCAN with a U missed measured ones by 0.4 eV on average, and was from 1.0 too narrow to 0.4 too wide.", "r²SCAN+U can choose the wrong magnetic order, or give one to a crystal that really has none."], "structure": {"cell": {"a": 12.873, "b": 3.841, "c": 6.761, "beta": 105.16}, "sites": [["Sr", "4i", 0.1474, 0, 0.0755], ["Ca", "4i", 0.1495, 0, 0.5722], ["Cu", "4i", 0.4987, 0, 0.7315], ["O", "4i", 0.0008, 0, 0.2675], ["O", "4i", 0.3399, 0, 0.6591], ["O", "4i", 0.344, 0, 0.1837]], "relaxed_in": "r²SCAN+U (U = 3 eV on Cu)", "starting_structure": "a calculated one from the Alexandria database"}, "values": {"is_altermagnet": false, "largest_spin_moment_within_a_sphere_μB": 0.54}, "ground_state": {"method": "r²SCAN+U", "program": "dft", "energy_above_hull_meV_per_atom": 9, "magnetic_order": "antiferromagnetic"}, "notes_on_the_results": {"notes": ["In the calculated order, spins are opposed in all of the Cu–Cu pairs at 3.14 Å and in all at 3.62 Å. The real crystal's pattern can be another.", "It isn't an altermagnet, since a translation takes one spin's atoms to the other's, which makes the two spins' bands the same at every k-point. None of the orders that were searched is one."]}}